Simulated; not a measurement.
{"formula": "K3SnIrCl8", "space_group": "Pmn2_1", "property": "orbital make-up of the electronic states", "method": {"name": "r²SCAN+rVV10, with Löwdin's projections of the states", "program": "our DFT code", "known_error": "In our tests on 61 crystals, our DFT code and VASP agreed within 0.05 eV on a centre and 1 point on a share nine times in ten, but another choice of orbitals often changes a share by 10 to 60% of itself, and typically moves a centre by 0.1 eV, or by 0.3 for an early metal's d and 0.7 for a metal's p."}, "notes": ["Our DFT code projects the states on free atoms' orbitals, made orthogonal by Löwdin's method, and our own script averages over energy, so counts and shares are approximate.", "A shell's centre is the mean energy of the middle 80% of its filled states, over all its element's atoms, and its marks are the means around their 10% and 90% points. Its count includes its share of the bonds, so a formally empty shell has one too.", "Energies are from the valence-band top, and states are counted down to −12 eV, or −17 for K 3p, Sn 5s, Sn 5p and Cl 3p. A shell may have gaps between its marks, so its centre is a mean and needn't be a level. Weight in a distant band can pull a mark far out, and the centre too.", "The shares of the highest filled and the lowest empty state are means over any states that are degenerate with them. Those within 0.3 eV can differ, since a flatter band nearby can outweigh that state.", "The rest of the states lies in shells that aren't named, such as most elements' outer s, or in no orbital, as between the atoms. Most metals' empty p shells aren't projected on, so their neighbours' counts and shares take in part of that weight.", "These states are calculated without spin–orbit coupling, which would split Ir 5d and Sn 5p.", "The remaining notes are on the crystal's structure and ground state.", "In our tests on compounds of Rh, Ir, Pd, Pt or Au with oxygen or a halogen, the gap in r²SCAN+rVV10 was typically 30 to 50% narrower than HSE06's, which may itself be too wide.", "With spin–orbit coupling a gap in r²SCAN+rVV10 is usually too narrow, so it needn't be nearer the real one than the gap without."], "values": {"filled_shells": {"K 3p": {"electrons_per_atom": 6.0, "centre_eV": -12.59, "lower_mark_eV": -12.9, "upper_mark_eV": -12.4}, "Sn 5s": {"electrons_per_atom": 1.4, "centre_eV": -7.22, "lower_mark_eV": -13.1, "upper_mark_eV": -1.9}, "Sn 5p": {"electrons_per_atom": 1.7, "centre_eV": null, "lower_mark_eV": null, "upper_mark_eV": -2.3}, "Ir 5d": {"electrons_per_atom": 7.6, "centre_eV": -2.14, "lower_mark_eV": -4.6, "upper_mark_eV": -0.1}, "Cl 3p": {"electrons_per_atom": 5.5, "centre_eV": -2.93, "lower_mark_eV": -4.7, "upper_mark_eV": -1.4}}, "shares_within_0.3_eV_of_the_valence_band_top_percent": {"Ir 5d": 63, "Cl 3p": 35, "the rest": 2}, "shares_within_0.3_eV_of_the_conduction_band_bottom_percent": {"Ir 5d": 35, "Cl 3p": 33, "Sn 5s": 22, "Sn 5p": 1, "the rest": 8}, "shares_of_the_highest_filled_state_percent": {"Ir 5d": 62, "Cl 3p": 36, "the rest": 1}, "shares_of_the_lowest_empty_state_percent": {"Ir 5d": 34, "Cl 3p": 30, "Sn 5s": 20, "Sn 5p": 2, "the rest": 14}}, "structure": {"cell": {"a": 9.325, "b": 9.516, "c": 7.742}, "sites": [["K", "2a", 0, 0.1374, 0], ["K", "4b", 0.2401, 0.6247, 0.0766], ["Sn", "2a", 0, 0.9096, 0.4858], ["Ir", "2a", 0, 0.6919, 0.6665], ["Cl", "2a", 0, 0.1528, 0.5735], ["Cl", "2a", 0, 0.4709, 0.8307], ["Cl", "2a", 0, 0.5635, 0.4018], ["Cl", "2a", 0, 0.8158, 0.9288], ["Cl", "4b", 0.1946, 0.9352, 0.2868], ["Cl", "4b", 0.2539, 0.6889, 0.672]], "relaxed_in": "r²SCAN+rVV10", "starting_structure": "a calculated one from the Materials Project"}, "ground_state": {"method": "r²SCAN+rVV10", "program": "our DFT code", "energy_above_hull_meV_per_atom": 45, "magnetic_order": "none"}, "notes_on_the_results": {"notes": ["Part of Sn 5p lies far down, among the s bands, which pull its lower mark down to −15.6 eV, and can pull its centre too, which comes out at −6.03 eV, so neither is given as a value.", "The highest energy at which K 3p holds most of the states is −12.37 eV, and the next band begins 4.65 eV above that."]}, "run_times": {"this_property": ["Our DFT code, r²SCAN+rVV10 single point with density of states (26 atoms, 36 k-points, 252-point k-mesh for the density of states): 96 s on 16 vCPUs (AMD EPYC)."]}}